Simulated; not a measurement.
{"formula": "Sc4RhIr2Ga", "space_group": "R-3m", "property": "plasma frequency and Fermi velocity", "method": {"name": "r²SCAN", "program": "The DFT code and BoltzTraP2 26.3.1", "known_error": "In our tests on 28 metals, its plasma frequencies missed the measured ones by 13% in the median and were mostly too high, most of all in the magnets Fe and FeSn, at 1.7 and 2.6 times the measured."}, "notes": ["BoltzTraP2 interpolated the bands from 144 irreducible k-points. The sums over the Fermi surface are at 300 K, without spin–orbit coupling. The plasma frequency is Drude's, unscreened. All electrons are taken to have one mean free path λ, which isn't calculated. Correlations that make electrons heavier are left out."], "structure": {"cell": {"a": 4.58, "c": 22.539}, "sites": [["Sc", "6c", 0, 0, 0.1225], ["Sc", "6c", 0, 0, 0.373], ["Rh", "3a", 0, 0, 0], ["Ir", "6c", 0, 0, 0.2493], ["Ga", "3b", 0, 0, 0.5]], "relaxed_in": "r²SCAN", "starting_structure": "a calculated one from the Alexandria database"}, "values": {"plasma_frequency_eV": 4.3, "rms_fermi_velocity_1e5_m_per_s": 5.74, "resistivity_times_mean_free_path_1e-16_ohm_m2": 15.9, "lowest_plasma_frequency_eV": 4.03, "highest_plasma_frequency_eV": 4.43, "resistivity_times_mean_free_path_along_best_axis_1e-16_ohm_m2": 15.2, "resistivity_times_mean_free_path_along_worst_axis_1e-16_ohm_m2": 17.5}, "ground_state": {"method": "r²SCAN", "program": "dft", "energy_above_hull_meV_per_atom": 21, "magnetic_order": "none"}, "notes_on_the_results": {"notes": ["The plasma frequency is 4.43 eV in the ab plane and 4.03 along c, with a root mean square of 4.30. On their own k-mesh, these sums have 0.37 states per eV and atom at the Fermi level.", "The resistivity times λ is 15.2 × 10⁻¹⁶ Ω m² in the ab plane and 17.5 along c, with a harmonic mean of 15.9."]}, "run_times": {"this_property": ["r²SCAN single point with band energies, 2 runs (8 atoms, 392 k-points): 13 s (bands at 58 k-points) and 23 s (bands at 144 k-points) on 4 vCPUs (AMD EPYC).", "r²SCAN single point with band energies (8 atoms, 392 k-points, bands at 320 k-points): 12 s on 16 vCPUs (AMD EPYC).", "BoltzTraP2, band interpolation and Boltzmann transport, 2 runs (8 atoms, 4 bands): 5 s (58 irreducible k-points) and 5 s (144 irreducible k-points) on 4 vCPUs (AMD EPYC).", "Together these used 6.3 vCPU-minutes."]}}